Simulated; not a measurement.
{"formula": "Cd2PCl", "space_group": "I-42d", "property": "relaxed structure and formation energy", "method": {"name": "r²SCAN+rVV10", "program": "dft"}, "notes": ["A learned potential took the relaxation's first steps, and DFT finished it. No distortion of lower symmetry was looked for, except any that an order of spins or orbitals brings, so the crystal may be unstable against one.", "The hull is built from a list of measured and predicted phases of these elements, in the same method. Most of those were relaxed by a learned potential and then loosely by DFT, which in a few left the potential's cell as it was.", "The formation energy is relative to hcp Cd, black P (measured enthalpies usually start from red P or else from white P, which lies higher) and Cl₂ molecules.", "Our list of phases has no other structure of this formula, so none was compared.", "The gap in r²SCAN+rVV10 is typically 20 to 30% too narrow, by our tests."], "structure": {"cell": {"a": 5.891, "c": 12.587}, "sites": [["Cd", "8d", 0.2015, 0.25, 0.125], ["P", "4a", 0, 0, 0], ["Cl", "4b", 0, 0, 0.5]], "relaxed_in": "r²SCAN+rVV10", "before_relaxation": {"source": "a calculated one from the Alexandria database", "space_group": "I-42d", "cell": {"a": 6.035, "c": 12.669}, "sites": [["Cd", "8d", 0.1967, 0.25, 0.125], ["P", "4a", 0, 0, 0], ["Cl", "4b", 0, 0, 0.5]]}}, "values": {"formation_energy_eV_per_atom": -0.567, "energy_above_hull_meV_per_atom": 61, "cohesive_energy_eV_per_atom": 2.45, "band_gap_eV": 1.43, "gap_is_direct": false, "least_direct_gap_eV": 1.5, "density_g_per_cm3": 4.43, "volume_Å3_per_atom": 27.3, "magnetic_order": "none", "dimensions_of_bonding": 3, "is_polar": false, "nearest_neighbours_Å": {"Cd–P": 2.46, "Cd–Cl": 2.78}, "neighbours": {"Cd": "2 P at 2.46 Å (122° apart) and 2 Cl at 2.78 Å [CdP₂Cl₂ tetrahedron, angles 102 to 122°]", "P": "4 Cd at 2.46 Å", "Cl": "4 Cd at 2.78 Å"}, "shortest_distances_of_other_pairs_Å": {"Cd–Cd": 3.78}, "lowest_mixture_of_other_formulas": [{"formula": "Cd4P2Cl3", "space_group": "Pa-3", "share_of_atoms": 0.75, "formation_energy_eV_per_atom": -0.803, "structure_is_from": "the Materials Project"}, {"formula": "Cd3P2", "space_group": "P4_2/nmc", "share_of_atoms": 0.208, "formation_energy_eV_per_atom": -0.123, "structure_is_from": "the Materials Project"}, {"formula": "Cd", "share_of_atoms": 0.042}], "energy_above_that_mixture_meV_per_atom": 61}, "notes_on_the_results": {"notes": ["Through its 2 P and 2 Cl, Cd shares corners with 12 Cd (Cd–P/Cl–Cd 100 to 114°).", "No moments survive from a start with parallel spins.", "The band gap is indirect, from a point near k = (0.33, 0.33, 0) to Γ. The least direct gap lies at Γ. Here k is in the reciprocal axes of the conventional cell."], "on_the_method": {"known_error": "On compounds with a large volume per atom in our tests, it missed measured formation enthalpies by 0.06 eV per atom and volumes by 1.7% on average. Its competing phases and elements may have used any of our builds. Put on one zero, their energies agreed within 0.13 meV per atom in nine of ten, but about one magnetic run in fifty ended in another state."}}, "run_times": {"relaxation_and_ground_state": ["The learned potential PET-MAD, first guess at the structure, which DFT may not use (8 atoms): 11 s on 4 vCPUs (Intel Xeon).", "r²SCAN+rVV10 single point, 2 runs (8 atoms): 13 s (200 k-points) and 17 s (75 k-points, spin-polarised) on 4 vCPUs (Intel Xeon).", "r²SCAN+rVV10 relaxation (8 atoms, 75 k-points, 5 steps): 16 s on 4 vCPUs (Intel Xeon).", "r²SCAN+rVV10 single point with band energies, 2 runs (8 atoms, 75 k-points): 8 s (bands at 10 k-points) and 25 s (bands at 50 k-points) on 4 vCPUs (Intel Xeon).", "Together these used 6.0 vCPU-minutes."]}}